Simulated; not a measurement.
{"formula": "Ba2V2O7", "space_group": "P-1", "property": "elastic stiffness", "method": {"name": "r²SCAN, from the stresses under strains of about 1% with the atoms relaxed, at 0 K", "program": "dft", "known_error": "In our tests of r²SCAN on semiconductors and insulators without moments, the bulk modulus was typically 6% from the measured one (167 crystals), and the shear modulus 4%, mostly too high (57)."}, "notes": ["The constants are the independent ones, in Voigt's notation, with x along a and y in the plane of a and b.", "The first three moduli are a polycrystal's, as Hill's means of Reuss's and Voigt's bounds, and they give the sound speeds and the Debye temperature. The hydrostatic bulk modulus is a single crystal's, in the limit of zero pressure. The minimum conductivity is Cahill's estimate of what vibrations alone would carry in the same solid fully disordered, at high temperature, and isn't the crystal's.", "An elastically stable crystal can still have unstable vibrations.", "The remaining notes are on the crystal's structure and ground state.", "In our tests on thirteen oxides of pentavalent V, the gap in r²SCAN was from 13% narrower than the measured one to 30% wider, and more often wider."], "caution": "Some of these results are doubtful; see the notes after them.", "structure": {"cell": {"a": 7.337, "b": 7.343, "c": 13.572, "alpha": 80.78, "beta": 87.63, "gamma": 89.58}, "sites": [["Ba", "2i", 0.0863, 0.3308, 0.1576], ["Ba", "2i", 0.229, 0.741, 0.345], ["Ba", "2i", 0.3303, 0.2845, 0.8582], ["Ba", "2i", 0.3604, 0.8704, 0.6416], ["V", "2i", 0.1575, 0.8092, 0.0842], ["V", "2i", 0.172, 0.1962, 0.4134], ["V", "2i", 0.23, 0.4011, 0.6036], ["V", "2i", 0.433, 0.8026, 0.8942], ["O", "2i", 0.0049, 0.3233, 0.9541], ["O", "2i", 0.0078, 0.1196, 0.3478], ["O", "2i", 0.0563, 0.9517, 0.1535], ["O", "2i", 0.0911, 0.2853, 0.5249], ["O", "2i", 0.0935, 0.4419, 0.701], ["O", "2i", 0.2912, 0.6626, 0.1586], ["O", "2i", 0.2951, 0.3526, 0.3358], ["O", "2i", 0.2977, 0.9228, 0.9782], ["O", "2i", 0.2992, 0.6676, 0.8361], ["O", "2i", 0.3147, 0.0165, 0.4473], ["O", "2i", 0.3127, 0.598, 0.5393], ["O", "2i", 0.3975, 0.2603, 0.6536], ["O", "2i", 0.3973, 0.3173, 0.0477], ["O", "2i", 0.4803, 0.0331, 0.1957]], "relaxed_in": "r²SCAN", "starting_structure": "a calculated one from the Materials Project"}, "values": {"bulk_modulus_GPa": 47.1, "shear_modulus_GPa": 21.4, "young_modulus_GPa": 55.7, "poisson_ratio": 0.3, "elastically_stable": true, "elastic_constants_GPa": {"C11": 87.3, "C12": 11.9, "C13": 31.3, "C22": 87.8, "C23": 31.8, "C33": 123, "C44": 22.0, "C55": 17.5, "C66": 10.5, "C14": 5.8, "C15": -3.1, "C16": -0.8, "C24": 5.4, "C25": 5.2, "C26": 1.0, "C34": 7.3, "C35": 13.0, "C36": -1.4, "C45": 0.7, "C46": 3.5, "C56": 2.4}, "density_g_per_cm3": 4.5, "hydrostatic_bulk_modulus_GPa": 44.4, "bulk_modulus_bounds_GPa": [44.4, 49.8], "shear_modulus_bounds_GPa": [17.8, 24.9], "universal_anisotropy_index": 2.1, "bulk_over_shear_modulus": 2.21, "young_moduli_along_x_y_z_GPa": [75.9, 78.6, 92.6], "linear_compressibilities_along_x_y_z_per_TPa": [8.93, 9.23, 4.38], "longitudinal_sound_speed_km_per_s": 4.1, "transverse_sound_speed_km_per_s": 2.18, "mean_sound_speed_km_per_s": 2.43, "debye_temperature_K": 285, "minimum_lattice_thermal_conductivity_W_per_m_K": 0.73}, "ground_state": {"method": "r²SCAN", "program": "dft", "energy_above_hull_meV_per_atom": 0, "magnetic_order": "none"}, "notes_on_the_results": {"notes": ["The crystal is so anisotropic that its polycrystal's shear modulus, and what follows from that, is only a rough guide.", "The remaining notes are on the crystal's structure and ground state.", "Learned potentials relaxed some other structures of this formula and put them higher, and DFT didn't calculate them, so one may still be lower."]}, "run_times": {"this_property": ["r²SCAN relaxation in a fixed cell for the elastic constants, 13 runs (44 atoms, 32 k-points): from 88 s (5 steps) to 6.9 min (7 steps) on 16 vCPUs, summing to 53 min."]}}